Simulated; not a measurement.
{"formula": "AgMgAsO4", "space_group": "I-4", "property": "point defect", "of": {"defect": "Mg vacancy"}, "method": {"name": "r²SCAN supercell at one k-point, searched from several starting structures in PBEsol, corrected for its size, and set against HSE06's band edges", "program": "VASP 6.6.1, with our DFT code for the band edges and the permittivity, and pydefect 0.10.1 for the correction"}, "notes": ["Charges from +2 to −2 were calculated, in a supercell of 56 atoms whose images lie 10.5 Å apart. There, at one mean-value k-point, away from Γ, VASP relaxed 20 defect structures with PBEsol, and then, with r²SCAN, the best at each charge that the defect held. A relaxation stops, often at its first step in the second functional, once it is predicted to gain under 4 meV more in the first or 8 meV in the second, and that gain is counted. One that runs out of steps may have up to 50 meV left. The size correction (after Kumagai and Oba) uses a static permittivity of 5.5 to 7.8 by axis.", "The remaining notes are on the crystal's structure and ground state.", "r²SCAN puts Cu's and Ag's filled d levels too high, so such a compound's gap is typically 0.8 to 1.5 eV too narrow, and can close."], "caution": "Some of these results are doubtful; see the notes after them.", "values": {"stable_charges": null, "transition_levels": null, "formation_energy_with_fermi_level_at_valence_band_top_eV": null, "formation_energy_with_fermi_level_in_mid_gap_eV": null}, "structure": {"cell": {"a": 5.25, "c": 7.857}, "sites": [["Ag", "2a", 0, 0, 0], ["Mg", "2b", 0, 0, 0.5], ["As", "2c", 0, 0.5, 0.25], ["O", "8g", 0.1494, 0.2806, 0.3713]], "relaxed_in": "r²SCAN", "starting_structure": "a calculated one from the Alexandria database"}, "ground_state": {"method": "r²SCAN", "program": "our DFT code", "energy_above_hull_meV_per_atom": 55, "magnetic_order": "none"}, "notes_on_the_results": {"notes": ["The band edges are HSE06's, by our DFT code, 3.5 eV apart. Aligned by the mean electrostatic potential, HSE06's valence-band top lies 0.94 eV below r²SCAN's, and its conduction-band bottom 0.45 eV above r²SCAN's, whose gap is 2.12 eV with the supercell's settings. Unless it is said below, a deep level stays put while those edges move, so its depth changes by that edge's shift.", "The defect's levels aren't settled, since at a charge of 0 the whole cell rearranged. Started from the same rearrangement, the perfect supercell gains nothing that matters in PBEsol, so the rearrangement is the defect's own, and reaches too far for this cell.", "The study goes on without counting those runs of the defect, so none of the numbers below is settled. As the Fermi level rises through the gap, the defect's charge goes from 0 to −1, then −2. (0/−1) isn't settled: at a charge of 0, a state that holds its hole may be missing. (−1/−2) lies 3.05 eV above the valence-band top and 0.47 eV below the conduction-band bottom: its hole traps itself on a single Ag (one with 4 O neighbours). That comes from the closed shell's own orbital, counted from the band edge, which avoids the self-interaction that spreads such a carrier. This level moves with that edge, so HSE06's shift is no part of its depth. It isn't known whether the defect can turn positive.", "At a charge of −2, its 4 nearest O (at first 1.95 Å away) move about 0.15 Å outwards. At a charge of −1 the defect has the trapped hole. 70% of its orbital is on one Ag. The Ag's 4 bonds to O, of 2.32 Å, shorten by 0.16 Å.", "Formation energy, not settled: 1.89 eV with the Fermi level in mid-gap (3.40 eV or less at the valence-band top and −0.34 eV at the conduction-band bottom), with a chemical potential, counted from the element at 0 K, of −5.69 eV for Mg, in equilibrium with elemental Ag, solid AgMg₄(AsO₄)₃ (structure by analogy), solid Ag₃AsO₄ (structure by analogy) and solid MgAs₂O₆ (structure by analogy). By these energies the crystal can't form from O₂ at 1000 K and 1 bar (−1.10 eV for O), so, of the growths that its competing phases allow, the one that needs the least of that gas is taken, whether or not it is the best. Where the energy is below zero, the defect would form until it had moved the Fermi level. These energies put the crystal 55 meV per atom above its competing phases of other formulas, so it is taken as level with them, which narrows the chemical potentials' range or fixes them.", "At a charge of −1 the defect can capture an electron from the conduction-band bottom, which frees 0.47 eV. Its luminescence isn't settled, since its levels aren't, so these numbers are only for information. The atoms then move, by 5.3 amu^½ Å in mass-weighted distance, and give 1.03 eV to phonons, which is more than that, so it gives off no light. Of that relaxation, 0.35 eV is the correction for the cell's size, mostly for the ions' polarisation beyond it. The motion and its forces are only those within the cell. By the forces that set off that motion, the phonons' mean energy is 56 meV, and so the Huang–Rhys factor is 18. The two states' parabolas cross 0.08 eV up, which is the classical barrier to capture without light. Any error in HSE06's gap passes into these energies.", "At a charge of +2 and 0 at least one starting structure didn't settle, or rearranged the whole cell, and is left out. At a charge of 0 or above, the vacancy's holes can bond the anions around it in many ways. So further starting structures brought those anions together, or moved one towards the empty site. The most promising new structures, if any, were also relaxed in r²SCAN, and count where it finds them clearly lower. A still lower one isn't ruled out.", "These further numbers aren't settled. A state at a charge of 0 isn't counted, since the whole cell rearranged. If it is counted, then by r²SCAN's own states, at +2, +1, 0, −1 and −2, without the trapped one, (0/−2) lies 1.12 eV above the valence-band top, and the metastable (0/−1) lies 0.85 eV below the conduction-band bottom."], "on_the_method": {"known_error": "This sort of defect wasn't checked systematically, but donors' levels deeper than 0.1 eV were 0.4 eV from measured ones on average, and anion vacancies' 0.6 eV; formation energies were 0.5 eV off for Schottky and Frenkel pairs, nearly all in halides, and a like calculation of neutral oxygen vacancies was 0.8 eV off."}}, "run_times": {"this_property": ["Our DFT code, r²SCAN single point (7 atoms, 72 k-points): 6 s on 4 vCPUs (AMD EPYC).", "Our DFT code, HSE06 single point with band energies (7 atoms, 5×5×5 k-mesh, bands at 1 k-point): 24 s on 16 vCPUs (AMD EPYC).", "Our DFT code, r²SCAN single point with band energies (7 atoms, 6×6×6 k-mesh, bands at 4 k-points): 8 s on 4 vCPUs (AMD EPYC).", "Our DFT code, r²SCAN DFPT Γ-point phonons, permittivity and Born charges with their ground state (7 atoms, 5×5×5 k-mesh, further k-points of its own for the field's response): 15 s on 16 vCPUs (AMD EPYC).", "pydefect, finite-size charge corrections, 20 runs: 2 to 3 s each on 4 vCPUs, summing to 42 s.", "Its runs, timed or not, include those on the perfect crystal, and any on an element, but not those behind its hull of competing phases."]}}